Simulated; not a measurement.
{"property": "core-level binding energies and their shifts (XPS)", "surface": "bare Si₀.₅Ge₀.₅(100), with buckled dimers (p(2×2))", "species": "BF3 (boron trifluoride), after a reaction on the surface. It is split into BF2 (bonded to the surface's Ge) and F (bonded to the surface's Si). Within the adsorbate 1 B–F bond opened.", "structure_from": "r²SCAN+rVV10 in our DFT code relaxed it, after a search with a learned potential. That search was for the whole adsorbate and met this product on the way, so other products may lie lower, and the barrier to it wasn't calculated. In that functional it lies at -1.26 eV from the clean slab and the free adsorbate.", "series": ["Core levels of the products of the adsorption of the compounds MF3 on bare Si₀.₅Ge₀.₅(100), with buckled dimers (p(2×2)), changing the central atom M", "Core levels of the products of the adsorption of BF3 on Si₀.₅Ge₀.₅(100), changing how the surface is ended"], "slab": "The slab was cut from the bulk crystal, with 7 atomic layers and an H-capped back. The lowest 2 layers and their H are held. Here its cell has 28 Si, 28 Ge, 16 H, B and 3 F in all, on 1.22 nm², which makes 0.82 of the added species per nm². The alloy is one random arrangement, with each layer half Ge and every dimer Si–Ge, whereas Ge gathers at a real face.", "definition": "A binding energy is the energy that takes one electron out of that atom's core shell, with the other electrons relaxed and the nuclei held, as in the main line of an X-ray photoelectron spectrum (XPS). It counts from the clean face's vacuum level, with the substrate's own lines held where they are on the clean face, as spectra are aligned in practice. A measured spectrum counts from the sample's Fermi level, and so lies several eV lower, so it's the distances between the lines here, the substrate's included, that compare with one. A shift is this line less the other, so that a positive one is a higher binding energy. Its initial-state part is the change in the depth of the shell's Kohn–Sham level without a hole, and its final-state part is the rest, which is negative where the hole is better screened. Satellites, multiplets and vibrations are left out.", "method": "Plane-wave PAW DFT in VASP 6.6.1, in r²SCAN, HSE06 and PBEsol, all on that one structure, with a cutoff of 450 eV, real-space projectors, Gaussian smearing of 0.05 eV, a shifted 2×2 mesh, and the Coulomb kernel cut off across the vacuum. The PAW files are Si_GW, Ge_d, H, B and F. Each energy is the difference of two self-consistent total energies, with and without the hole (ΔSCF). The hole is spherical and has no spin, and the rest of the core is frozen. The runs have no spin. The electron leaves the slab. Our own classical correction turns the thin slab, with a hole in every cell, into a thick solid with one hole. It treats the hole as a charge in a layered dielectric (after Komsa and Pasquarello, Phys. Rev. Lett. 110, 095505, 2013), whose permittivity is the slab's own answer to a field in r²SCAN. With a hole the bands' fillings are held, with few or no empty bands, so VASP's warnings of too few bands and of their order are expected. The energy is minimised until a step gains under 3 meV, or for at most 16 steps (twice, if those still gain over 30), in PBEsol from the ground state's orbitals, and then in each other functional from the last one's. That aims at the state which grows out of the ground state, though where the hole pulls an empty level down, electrons can drift into it. Ge's 3d shell is in the valence, so a hole in its 3p shell stands in for one in 3d. HSE06 took one point of that mesh, plus r²SCAN's change from there to the whole mesh. Charges are Bader's, from critic2, and count the hole's own. They're only a rough guide to a shift, since a hole makes its atom's basin swell, and the border between two atoms of one element moves easily. So a species' gain of Bader electrons overstates what the hole draws from the slab, most of all where its atom is bonded to the surface. A bond here is a distance within about 0.4 Å of the sum of two covalent radii.", "scale": "The calculation gives only differences, so each functional is made to match one measured line of each element, which no shift depends on: B 1s at 199.98 eV in BCl3 gas (as given by Beach, 1985); F 1s at 694.31 eV in HF gas (as given by Beach, 1985); Ge 3d5/2 at 36.85 eV in GeH4 gas (our estimate from the unresolved doublet's 36.9 eV in Perry and Jolly, 1973, on a later calibration); Si 2p3/2 at 107.1 eV in SiH4 gas (our estimate from the 107.3 eV that Ozaki et al., 2016 give for Si 2p, which we take for the doublet's centre).", "known_errors": "Our lab check was on bare and ended faces of Si, Ge, diamond and SiC, small organic molecules on Si and Ge, and bare III–V faces. r²SCAN missed 31 measured shifts between two lines of one element in one sample by 0.12 eV on average, or 25% of their mean size (HSE06 by 0.12 eV and PBEsol by 0.14 eV), and by 0.6 at most, and had the right sign in 24 of the 25 of 0.2 eV or more. It missed 6 distances between lines of unlike elements by 0.17 eV on average, or 0.06% (HSE06 by 0.16 eV and PBEsol by 0.24 eV), and by 0.3 at most. In a change of those from one species or surface to another it missed by 0.23 eV, or 25% of the changes' mean size. That met our own marks. It had no case like this one, with such a species on this sort of substrate, so these values' errors may be larger. On the molecules by which we chose the PAW files, r²SCAN's shifts differed on average from those of all-electron PySCF, whose whole core relaxes, by 0.10 eV for B (3%; 5 molecules; 0.12 eV in the final-state part alone), 0.03 eV for F (3%; 8 molecules; 0.01 eV in the final-state part alone), 0.04 eV for Ge (1%; 5 molecules; 0.10 eV in the final-state part alone) and 0.18 eV for Si (7%; 6 molecules; 0.11 eV in the final-state part alone). In tests on a few insulators and semiconductors, a line moved by 0.03 eV on average and 0.16 at most with the holes twice as far apart, at the same coverage (21 holes, in PBEsol); by 0.03 eV on average and 0.10 at most with a thicker slab (9 holes, in PBEsol); by 0.01 eV on average and 0.08 at most with a finer k-mesh (15 holes, in PBEsol); by 0.03 eV on average and 0.13 at most with a cutoff of 600 eV and exact projectors (9 holes, in r²SCAN). Between our thin slabs of one compound, the distance of the substrate's own lines from each other varies by up to about 0.4 eV (0.7 in SrTiO₃). No shift of a surface species from a free molecule was checked against measurements, and such a one also has the error of the face's vacuum level. The lines are for this coverage, and include the field of the species in the other cells. In three PBEsol tests outside metals, a quarter of the coverage moved a line by 0.14 to 0.37 eV, or 14 to 27% of the species' change to the vacuum level. A line also depends on its structure: bonds 0.02 Å shorter moved one molecule's Hf 4f by 0.22 eV.", "substrate": {"about": "Its own lines are of a hole on one atom near the clean slab's middle, which is only 4 Å under its outermost atoms, moved by their initial-state shifts to the mean of that element's atoms there.", "binding_energy_eV": {"Si 2p3/2": {"r²SCAN": 104.21, "HSE06": 104.23, "PBEsol": 104.29}, "Ge 3d5/2": {"r²SCAN": 33.92, "HSE06": 33.94, "PBEsol": 33.93}}, "standard_deviation_of_those_atoms'_levels_in_r²SCAN_eV": {"Si": 0.13, "Ge": 0.08}, "electronic_permittivity_in_the_slab's_middle_in_r²SCAN": 14.0, "change_of_the_vacuum_level_from_the_clean_face's_in_r²SCAN_eV": 0.27}, "lines": [{"line": "B 1s", "atom": "B1", "which_is": "B in BF2, bonded to 2 F, and to Ge of the surface", "atoms_like_it_with_itself": 1, "bond_lengths_ang": {"F": [1.32, 1.32], "surface Ge": [2.06]}, "height_over_the_clean_face's_outermost_heavy_atom_ang": 1.5, "doubt": "Its energy was slow to settle, probably as electrons drifted into a level that the hole pulls down. So every functional's value may include some or all of that transfer, and a measured line may be split, or lie higher. ", "binding_energy_eV": {"r²SCAN": 197.52, "HSE06": 197.55, "PBEsol": 197.51}, "shifts": [{"from": "free BF3's B bonded to 3 F", "eV": {"r²SCAN": -5.39, "HSE06": -5.31, "PBEsol": -5.23}, "initial-state_part_in_r²SCAN_eV": -1.04, "final-state_part_in_r²SCAN_eV": -4.35}], "in_r²SCAN": {"bader_charge_without_and_with_the_hole_e": [1.58, 1.17], "species'_gain_of_bader_electrons_with_the_hole": 0.94, "correction_for_the_hole's_images_already_included_eV": 2.42}}, {"line": "F 1s", "atom": "F2", "which_is": "F, bonded to Si of the surface", "atoms_like_it_with_itself": 1, "bond_lengths_ang": {"surface Si": [1.61]}, "height_over_the_clean_face's_outermost_heavy_atom_ang": 1.1, "binding_energy_eV": {"r²SCAN": 690.36, "HSE06": 690.21, "PBEsol": 690.28}, "shifts": [{"from": "free BF3's F bonded to B", "eV": {"r²SCAN": -4.45, "HSE06": -4.6, "PBEsol": -4.51}, "initial-state_part_in_r²SCAN_eV": -1.05, "final-state_part_in_r²SCAN_eV": -3.4}], "in_r²SCAN": {"bader_charge_without_and_with_the_hole_e": [-0.86, -0.06], "species'_gain_of_bader_electrons_with_the_hole": 0.15, "correction_for_the_hole's_images_already_included_eV": 2.44}}, {"line": "F 1s", "atom": "F3", "which_is": "F in BF2, bonded to B", "atoms_like_it_with_itself": 2, "bond_lengths_ang": {"B": [1.32]}, "height_over_the_clean_face's_outermost_heavy_atom_ang": 2.2, "binding_energy_eV": {"r²SCAN": 692.1, "HSE06": 692.08, "PBEsol": 692.0}, "shifts": [{"from": "free BF3's F bonded to B", "eV": {"r²SCAN": -2.71, "HSE06": -2.74, "PBEsol": -2.78}, "initial-state_part_in_r²SCAN_eV": -0.12, "final-state_part_in_r²SCAN_eV": -2.59}], "in_r²SCAN": {"bader_charge_without_and_with_the_hole_e": [-0.83, -0.03], "species'_gain_of_bader_electrons_with_the_hole": 0.51, "correction_for_the_hole's_images_already_included_eV": 2.76}}, {"line": "Ge 3d5/2", "atom": "Ge4", "which_is": "surface Ge bonded to 3 Si, and to B of the species", "atoms_like_it_with_itself": 1, "bond_lengths_ang": {"Si": [2.4, 2.42, 2.46], "species B": [2.06]}, "height_over_the_clean_face's_outermost_heavy_atom_ang": -0.4, "binding_energy_eV": {"r²SCAN": 34.06, "HSE06": 34.12, "PBEsol": 34.05}, "shifts": [{"from": "the substrate's own line", "eV": {"r²SCAN": 0.14, "HSE06": 0.18, "PBEsol": 0.13}, "initial-state_part_in_r²SCAN_eV": -0.05, "final-state_part_in_r²SCAN_eV": 0.19}], "in_r²SCAN": {"bader_charge_without_and_with_the_hole_e": [-0.18, -0.87], "correction_for_the_hole's_images_already_included_eV": 2.25}}, {"line": "Si 2p3/2", "atom": "Si5", "which_is": "surface Si bonded to 3 Ge, and to F of the species", "atoms_like_it_with_itself": 1, "bond_lengths_ang": {"Ge": [2.39, 2.4, 2.46], "species F": [1.61]}, "height_over_the_clean_face's_outermost_heavy_atom_ang": -0.5, "binding_energy_eV": {"r²SCAN": 105.27, "HSE06": 105.3, "PBEsol": 105.26}, "shifts": [{"from": "the substrate's own line", "eV": {"r²SCAN": 1.06, "HSE06": 1.07, "PBEsol": 0.97}, "initial-state_part_in_r²SCAN_eV": 0.72, "final-state_part_in_r²SCAN_eV": 0.34}], "in_r²SCAN": {"bader_charge_without_and_with_the_hole_e": [1.1, 0.42], "correction_for_the_hole's_images_already_included_eV": 2.23}}], "agreement_of_the_functionals": {"shifts_whose_sign_they_agree_on": 5, "shifts_whose_sign_they_disagree_on": 0, "their_mean_span": "0.11 eV, or 4% of the shifts' mean size"}, "clean_face's_top_atoms'_binding_energies_in_r²SCAN_eV": ["Ge bonded to Si and 2 Ge, 0.0 Å deep: 33.40", "Si bonded to 3 Ge, 0.9 Å deep: 104.36", "Ge bonded to 2 Si and Ge, 0.0 Å deep: 33.38", "Ge bonded to 3 Si, 0.1 Å deep: 33.32", "Si bonded to Si and 2 Ge, 0.9 Å deep: 104.31", "Si bonded to 2 Si and Ge, 0.9 Å deep: 104.28", "Ge bonded to Si and 3 Ge, 1.5 Å deep: 33.81", "Si bonded to Si and 3 Ge, 1.6 Å deep: 104.17"], "structure": {"about": "In Å, with z along the outward normal. The atoms with lines are numbered, and the rest of the species and the slab's nearest atoms follow.", "cell_ang": [[11.067, 0.0, 0.0], [0.0, 11.067, 0.0], [0.0, 0.0, 22.0]], "atoms": ["B1 0.00 0.00 0.00", "F2 2.66 -2.57 -0.45", "F3 0.61 0.95 0.68", "Ge4 0.55 -0.47 -1.93", "Si5 2.33 -2.17 -1.98", "F -0.97 -0.65 0.60", "Ge 4.19 -1.13 -3.07", "Ge 1.35 -4.01 -3.16", "Si 1.49 1.38 -3.14", "Si -1.26 -1.37 -3.24", "Si 0.08 -2.68 -4.70", "Ge 2.85 0.10 -4.69"]}, "run_times": ["the ground state of a slab in VASP, in PBEsol and then r²SCAN, with its answer to a field (76 atoms): 617 s on 16 vCPUs (AMD EPYC).", "the ground state of a slab in VASP, in PBEsol and then r²SCAN and then HSE06 (76 atoms): 1,145 s on 16 vCPUs (AMD EPYC).", "a core hole of a slab in VASP, in PBEsol and then r²SCAN, 5 runs (76 atoms): 345 to 532 s each on 16 vCPUs (AMD EPYC, Intel Xeon).", "a core hole of a slab in VASP, in PBEsol and then r²SCAN and then HSE06, 5 runs (76 atoms): 732 to 1,016 s each on 16 vCPUs (AMD EPYC, Intel Xeon)."]}